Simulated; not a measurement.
{"material": "perovskite BaTiO₃ with 1 In for Ti and 1 F for O in 8 formula units, in the lowest arrangement found, stress-free", "wanted": "its permittivity, soft modes and gap, as a capacitor's dielectric", "series": ["perovskite ATiO₃ with 1 In for Ti and 1 F for O in 8 formula units, in the lowest arrangement found, stress-free: A changes", "perovskite BaTiO₃ with 1 M for Ti and 1 F for O in 8 formula units, in the lowest arrangement found, stress-free: M changes", "perovskite BaTiO₃ with 1 In for Ti in 8 formula units, made neutral, in the lowest arrangement found, stress-free: what makes it neutral changes", "perovskite BaMO₃ with 1 In for M and 1 F for O in 8 formula units, in the lowest arrangement found, stress-free: M changes"], "method": "Plane-wave PAW DFT in VASP 6.6.1 (a patched build, r10), at 0 K and without spin, in a neutral periodic cell, Ba₈Ti₇InO₂₃F. It has a cutoff of 600 eV, mostly the GW potentials, a correction for Pulay stress, and 8 k-points, moved a quarter of a step off Γ. The learned potential PET-MAD relaxed all 3 distinct arrangements of the added and missing atoms. It then searched for distortions from 40 shaken starts, and PBEsol relaxed its lowest 3 minima and went on from the lowest. Each functional relaxed the atoms and the lattice itself, and went on downhill wherever a vibration at Γ was unstable, alone or with a strain, whose stiffness was taken from the learned potential. So only distortions with this cell's period were tried. PBEsol then relaxed the cell again from forms in which some or all of its oppositely polarised chains of octahedra were made parallel, and from the forms into which a field of 1 MV/cm, in any functional, had switched it while storing under a quarter of its work. The forms that the field gave in r²SCAN+rVV10 and the LDA were also relaxed in their own functional. The other functionals relaxed PBEsol's lowest too, and each kept its own lowest. Force constants are by central differences: along all 117 directions in PBEsol, and along the soft and polar ones (14 in r²SCAN+rVV10 and 15 in the LDA) in the others, with PBEsol's between the rest. Optical permittivities and Born charges are by perturbation theory, which VASP doesn't have for meta-GGAs. So each permittivity that is labelled r²SCAN+rVV10 has that functional's structure and forces, but PBEsol's optical part and Born charges on that structure. For fields of 1 MV/cm, the atoms are relaxed at fixed strain under the field's forces on their zero-field Born charges, with the symmetry that the field leaves. Gaps are on a finer mesh through Γ. A hybrid's is for the r²SCAN+rVV10 structure, as PBEsol's gap there plus the hybrid's change from it on a coarse mesh. The dielectric-dependent hybrid is PBE0 with its share of exact exchange set to 1 over PBEsol's mean optical permittivity there.", "definitions": "Permittivities are relative and at fixed strain, for one domain with classical ions at 0 K, and have no part from moving walls, hopping defects or carriers. a, b and c are the conventional axes of the ideal perovskite structure, as this cell deforms them. Where it shears them, values along a, b and c are along the three perpendicular directions that lie nearest to them. A mean is a third of the trace. A numerical range is for every force constant being 0.1 eV/Å² stiffer or softer, and a permittivity is given as over a value where a direction that carries a dipole is too flat to resolve. The permittivity between two fields is the change in electric displacement over the change in field, each applied to the relaxed cell. An axis's soft mode is the lowest transverse vibration that gives at least a tenth of the ions' permittivity along it, or else the one that gives most. Where several give about a tenth, a slight change in the forces can change which that is. A negative frequency is an imaginary one. A polar distortion is one that allows a polarisation which the ions on their ideal sites wouldn't, and may be only a dopant's off-centring. Shifts are from the nearest ideal sites, less the anions' mean shift. Their polarisation has no part from the electrons, and includes that of the atoms that move around a dopant or vacancy, which isn't ferroelectricity. Space groups hold within 0.012 Å, and coordinations are Hoppe's effective ones. A cell's framework is the bonds of the cations on Ti's sites, up to 1.3 times each one's mean length. The cell counts as its phase while it keeps most of the ideal framework's bonds, gains few others, and keeps roughly its shape, so it may be tilted, distorted, or rebuilt around a dopant.", "known_errors": ["Against measurements, where the first method is judged by marks that were set beforehand. In these checks alone, a cell with any polar distortion counts as having a 1/ε of 0, since none of the measured crystals is ferroelectric.", "1/ε of titanates and KTaO₃ at room temperature, in r²SCAN+rVV10, PBEsol and the LDA: 5 values are off by a mean 46%, 61% and 32%, or with signs −43%, −61% and −12% (mark 20%). That misses. Scored again afterwards, with each polar cell's own permittivity: 5 values are off by a mean 36%, 42% and 32%, or with signs −33%, −41% and −12%.", "1/ε of rutile, titanates and BaZrO₃ under 50 K, in r²SCAN+rVV10, PBEsol and the LDA: 6 values are off by a mean 32%, 49% and 31%, or with signs −27%, −49% and −2.7% (mark 20%). That misses.", "1/ε between undoped oxides or their axes, in r²SCAN+rVV10, PBEsol and the LDA: 20 changes are off by 23%, 24% and 26% of their mean size (mark 50%); the sign is right in 20, 20 and 20 of 20 (mark 80%). That passes. Scored again afterwards, with each polar cell's own permittivity: 20 changes are off by 24%, 26% and 26% of their mean size; the sign is right in 20, 19 and 20 of 20.", "1/ε with doping or alloying, in rutile, perovskites and MgO, where Al in rutile has only a sign, in r²SCAN+rVV10, PBEsol and the LDA: 7 changes are off by 132%, 122% and 136% of their mean size (mark 50%); the sign is right in 8, 5 and 7 of 10 (mark 80%). That misses. Scored again afterwards, with each polar cell's own permittivity: 7 changes are off by 62%, 72% and 63% of their mean size; the sign is right in 8, 6 and 7 of 10.", "Whether a crystal, alloy or strained film is ferroelectric when cold, in r²SCAN+rVV10, PBEsol and the LDA: it's right in 17, 15 and 17 of 19 (mark 80%). That passes.", "SrTiO₃'s permittivity between ±1 MV/cm at room temperature, from a fit that is probably extrapolated, and which of two directions in rutile a field lowers more, in r²SCAN+rVV10, PBEsol and the LDA: 1 value is off by 39%, 54% and 17%, or with signs 39%, 54% and 17% (mark 30%); the sign is right in 1, 1 and 1 of 1 (mark 100%). That misses.", "Undoped oxides' soft modes at room temperature, in r²SCAN+rVV10, PBEsol and the LDA: 11 values are off by a mean 17%, 27% and 15%, or with signs −14%, −27% and −9% (mark 15%). That misses.", "Undoped oxides' lattice constants at room temperature, in r²SCAN+rVV10, PBEsol and the LDA: 12 values are off by a mean 0.2%, 0.3% and 1.2%, or with signs −0.2%, −0.3% and −1.2% (mark 0.5%). That passes.", "Undoped oxides' optical permittivity, which for the first method is PBEsol's on its structure, in r²SCAN+rVV10, PBEsol and the LDA: 7 values are off by a mean 15%, 16% and 15%, or with signs 15%, 16% and 15% (mark 10%). That misses.", "Undoped oxides' gaps, mostly optical ones, in HSE06, the dielectric-dependent hybrid, r²SCAN+rVV10, PBEsol and the LDA: 18 values are off by a mean 8%, 6%, 29%, 42% and 40%, or with signs −2.6%, 3.0%, −29%, −42% and −40% (mark 10%); 11 changes are off by 38%, 20%, 38%, 48% and 43% of their mean size (mark 50%); the sign is right in 10, 11, 10, 9 and 10 of 11 (mark 80%). That passes.", "A ferroelectric cell's permittivity is that of one frozen domain. So a dopant or strain that makes it more polar can lower it here, and yet raise it at room temperature, by bringing the Curie point nearer. No such permittivity has a check against measurements.", "A finer k-mesh moved a soft mode's force constant by up to 0.1 eV/Å² in rutile, anatase and SrTiO₃, which is about 3% of a permittivity of 100, and 30% of one of 1,000. Equivalent axes can differ by as much. Four cases were repeated whole on finer meshes, which moved their gaps by under 1%.", "In the first 63 repeats in Quantum ESPRESSO, with other potentials, PBEsol's 1/ε differed by a median 3%. Soft crystals differed more: KTaO₃'s permittivity was about 330 here and 2,500 there, and BaO's 109 and 75.", "A doped cell is one arrangement, and not an average over them. So the arrangement, and the cell's shape, can decide the sign of a change, and of a trend with the share.", "The learned potential slightly favours polar forms. Of the first 135 cells that were searched again from another seed, two ended lower, by 1 and 4 meV per formula unit. "], "doubts": ["Some of these results are doubtful; see the notes after them."], "static_permittivity_along_a_b_c": {"r²SCAN+rVV10": [32.3, 41.4, 30.7], "PBEsol": [36.4, 47.2, 33.6], "LDA": [41.6, 74.2, 43.0]}, "mean_static_permittivity": {"r²SCAN+rVV10": 34.8, "PBEsol": 39.1, "LDA": 52.9}, "principal_static_permittivities": {"r²SCAN+rVV10": [25.1, 34.3, 45.0], "PBEsol": [28.3, 38.2, 50.8], "LDA": [34.9, 46.1, 77.9]}, "optical_permittivity_along_a_b_c": {"PBEsol on the r²SCAN+rVV10 structure": [5.32, 5.59, 5.46], "PBEsol": [5.35, 5.63, 5.49], "LDA": [5.47, 5.81, 5.66]}, "along b (the most polarisable axis in PBEsol)": {"static_permittivity's_numerical_range": {"r²SCAN+rVV10": [40.7, 42.2], "PBEsol": [46.2, 48.3], "LDA": [71.8, 76.8]}, "permittivity_between_fields_of_±1_MV_per_cm": {"r²SCAN+rVV10": 44.8, "PBEsol": 56.5, "LDA": 200}, "polarisation_gained_in_each_field_uC_per_cm2": {"r²SCAN+rVV10": [4.58, 3.18], "PBEsol": [6.26, 3.57], "LDA": [30.52, 4.8]}, "energy_stored_in_each_field_J_per_cm3": {"r²SCAN+rVV10": [2.51, 1.53], "PBEsol": [3.74, 1.71], "LDA": [3.61, 2.17]}}, "soft_mode_along_a_b_c_per_cm": {"r²SCAN+rVV10": [163, 218, 167], "PBEsol": [152, 209, 156], "LDA": [160, 134, 165]}, "its_share_of_the_ions'_permittivity": {"r²SCAN+rVV10": [0.15, 0.51, 0.16], "PBEsol": [0.14, 0.48, 0.16], "LDA": [0.15, 0.27, 0.13]}, "the_cell's_lowest_and_highest_optical_vibration_per_cm": {"PBEsol": [92, 783]}, "gap_eV": {"r²SCAN+rVV10": 2.67, "PBEsol": 2.29, "LDA": 2.13, "HSE06": 3.85, "dielectric-dependent hybrid": 3.98}, "dielectric-dependent_hybrid's_share_of_exact_exchange": 0.183, "space_group": {"r²SCAN+rVV10": "P1, with a polar distortion", "PBEsol": "P1, with a polar distortion", "LDA": "P1, with a polar distortion"}, "a_b_c_A": {"r²SCAN+rVV10": [4.055, 4.02, 4.041], "PBEsol": [4.042, 4.006, 4.03], "LDA": [4.002, 3.964, 3.983]}, "angles_deg": {"r²SCAN+rVV10": [90.2, 90.1, 89.9], "PBEsol": [90.1, 90.1, 89.9], "LDA": [90.1, 90.0, 89.9]}, "volume_per_formula_unit_A3": {"r²SCAN+rVV10": 65.88, "PBEsol": 65.26, "LDA": 63.19}, "mean_polar_shift_of_Ti_along_a_b_c_A": {"r²SCAN+rVV10": [-0.069, -0.095, 0.12], "PBEsol": [-0.067, -0.092, 0.12], "LDA": [-0.056, -0.067, 0.097]}, "polarisation_of_the_ions'_shifts_by_formal_charges_uC_per_cm2": {"r²SCAN+rVV10": 18.9, "PBEsol": 19.0, "LDA": 15.5}, "mean_angle_at_the_anions_that_join_octahedra_deg": {"r²SCAN+rVV10": 172.6, "PBEsol": 172.6, "LDA": 173.8}, "what_explains_them_in_r²SCAN+rVV10": {"by_element": {"Ba": {"mean_bond_A": 2.853, "shortest_bond_A": 2.745, "coordination": 11.9, "largest_shift_A": 0.14, "mean_PBEsol_born_charge_along_a_b_c_e": [2.84, 2.78, 2.78]}, "Ti": {"mean_bond_A": 1.934, "shortest_bond_A": 1.839, "coordination": 4.9, "largest_shift_A": 0.22, "mean_PBEsol_born_charge_along_a_b_c_e": [5.52, 6.04, 5.8]}, "In": {"mean_bond_A": 2.151, "shortest_bond_A": 2.134, "coordination": 6.0, "largest_shift_A": 0.04, "mean_PBEsol_born_charge_along_a_b_c_e": [4.23, 4.19, 4.23]}, "O": {"largest_shift_A": 0.17, "mean_PBEsol_born_charge_along_a_b_c_e": [-2.74, -2.94, -2.86]}, "F": {"largest_shift_A": 0.04, "mean_PBEsol_born_charge_along_a_b_c_e": [-2.53, -1.2, -1.32]}}, "framework's_bonds": {"ideal": 48, "lost": 0, "new": 0}, "valence_edge": {"over_the_mean_potential_at_the_oxygen_cores_eV": 122.11, "elements'_shares": {"O": 0.99}}, "conduction_edge": {"over_the_mean_potential_at_the_oxygen_cores_eV": 124.78, "elements'_shares": {"Ti": 0.9, "O": 0.09}}}, "changes": {"from": "perovskite BaTiO₃, stress-free", "1000 over the mean static permittivity": {"r²SCAN+rVV10": 8.2, "PBEsol": 7.7, "LDA": 7.7, "methods_agree_on_the_sign": "yes"}, "the permittivity between fields of ±1 MV/cm along the most polarisable axis": {"r²SCAN+rVV10": -8.6, "PBEsol": -9.9, "LDA": -59.0, "methods_agree_on_the_sign": "yes"}, "the gap, in eV": {"r²SCAN+rVV10": -0.08, "PBEsol": -0.03, "LDA": 0.0, "HSE06": -0.02, "dielectric-dependent hybrid": 0.1, "methods_agree_on_the_sign": "no"}}, "r²SCAN+rVV10_structure": {"cell_A": [[8.11, 0.01, -0.006], [0.01, 8.041, -0.011], [-0.006, -0.011, 8.083]], "fractional_positions": {"Ba": "0.9982 0.9958 0.0040; 0.9967 0.9950 0.5012; 0.9995 0.4989 0.0039; 0.9981 0.4997 0.5012; 0.4989 0.9922 0.0090; 0.4975 0.9931 0.4990; 0.4982 0.5026 0.0087; 0.4966 0.5015 0.4993", "Ti": "0.2376 0.2414 0.2628; 0.2677 0.2500 0.7642; 0.2369 0.7393 0.2499; 0.7401 0.2422 0.2631; 0.7333 0.2418 0.7617; 0.7422 0.7398 0.2604; 0.7503 0.7362 0.7625", "In": "0.2495 0.7507 0.7495", "O": "0.2519 0.2517 0.9922; 0.0070 0.2527 0.2470; 0.2527 0.0093 0.2477; 0.2511 0.2518 0.4914; 0.2442 0.0190 0.7447; 0.2536 0.7531 0.0135; 0.0045 0.7514 0.2478; 0.2522 0.5033 0.2477; 0.2531 0.7532 0.4836; 0.9841 0.7530 0.7463; 0.2447 0.4835 0.7450; 0.7531 0.2536 0.9887; 0.5109 0.2531 0.2472; 0.7541 0.0083 0.2467; 0.7527 0.2534 0.4942; 0.5015 0.2514 0.7497; 0.7513 0.0143 0.7465; 0.7522 0.7510 0.9947; 0.5119 0.7512 0.2486; 0.7545 0.5045 0.2465; 0.7526 0.7514 0.4894; 0.5159 0.7535 0.7464; 0.7514 0.4999 0.7470", "F": "0.9973 0.2524 0.7468"}}, "notes_on_the_results": {"doubts": ["In the LDA a field of 1 MV/cm seems to switch the cell to another polarisation or form, which may even lie slightly lower, so the permittivity between the fields includes that jump, and may not be reversible.", "In r²SCAN+rVV10, PBEsol and the LDA the cell is polar, so its permittivity may be a frozen ferroelectric's, and far from that at room temperature."]}, "run_times": ["a search with the learned potential PET-MAD (40 atoms): 164 s on 16 vCPUs (Intel Xeon).", "PBEsol relaxation in VASP, 12 runs (40 atoms): 301 to 1,270 s each on 32 vCPUs (AMD EPYC, Intel Xeon).", "PBEsol forces on displaced atoms in VASP, 26 runs (40 atoms): 1,496 to 3,264 s each on 32 vCPUs (AMD EPYC, Intel Xeon).", "r²SCAN+rVV10 relaxation in VASP, 5 runs (40 atoms): 1,308 to 1,877 s each on 32 vCPUs (AMD EPYC).", "PBEsol permittivity and Born charges by perturbation theory in VASP, 4 runs (40 atoms): 2,006 to 7,101 s each on 32 vCPUs (AMD EPYC, Intel Xeon).", "r²SCAN+rVV10 forces on displaced atoms in VASP, 14 runs (40 atoms): 724 to 1,748 s each on 32 vCPUs (AMD EPYC, Intel Xeon).", "r²SCAN+rVV10 relaxation under constant forces in VASP, 8 runs (40 atoms): 1,399 to 2,190 s each on 32 vCPUs (AMD EPYC, Intel Xeon).", "PBEsol relaxation under constant forces in VASP, 5 runs (40 atoms): 323 to 1,302 s each on 32 vCPUs (AMD EPYC, Intel Xeon).", "LDA relaxation in VASP, 4 runs (40 atoms): 346 to 1,223 s each on 32 vCPUs (AMD EPYC, Intel Xeon).", "LDA forces on displaced atoms in VASP, 10 runs (40 atoms): 361 to 1,626 s each on 32 vCPUs (AMD EPYC, Intel Xeon).", "LDA permittivity and Born charges by perturbation theory in VASP, 2 runs (40 atoms): 2,225 to 2,884 s each on 32 vCPUs (AMD EPYC, Intel Xeon).", "LDA relaxation under constant forces in VASP, 6 runs (40 atoms): 491 to 1,276 s each on 32 vCPUs (AMD EPYC, Intel Xeon).", "r²SCAN+rVV10 levels on a fine mesh in VASP (40 atoms): 1,015 s on 32 vCPUs (AMD EPYC).", "PBEsol levels on a fine mesh in VASP, 2 runs (40 atoms): 499 to 614 s each on 32 vCPUs (AMD EPYC, Intel Xeon).", "LDA levels on a fine mesh in VASP (40 atoms): 575 s on 32 vCPUs (AMD EPYC).", "HSE06 single point in VASP (40 atoms): 974 s on 32 vCPUs (AMD EPYC).", "dielectric-dependent hybrid single point in VASP (40 atoms): 798 s on 32 vCPUs (AMD EPYC)."]}